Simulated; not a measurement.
{"formula": "ZnInGaSn", "space_group": "F-43m", "property": "relaxed structure and formation energy", "method": {"name": "r²SCAN", "program": "dft", "known_error": "On alloys and other crystals with few anions or none in our tests, it missed measured formation enthalpies by 0.05 eV per atom and volumes by 1.5% on average. Its competing phases and elements may have used any of our builds. Put on one zero, their energies agreed within 0.13 meV per atom in nine of ten, but about one magnetic run in fifty ended in another state."}, "notes": ["A learned potential took the relaxation's first steps, and DFT finished it. No distortion of lower symmetry was looked for, except any that an order of spins or orbitals brings, so the crystal may be unstable against one.", "The values with spin–orbit coupling rest on a further run, with no atom moved. All the others leave it out.", "The hull is built from a list of measured and predicted phases of these elements, in the same method. Most of those were relaxed by a learned potential and then loosely by DFT, which in a few left the potential's cell as it was.", "The states at the Fermi level are averaged over about 0.1 eV.", "Our list of phases has no other structure of this formula, so none was compared.", "r²SCAN puts grey tin, the reference for Sn, about 0.1 eV per atom too far below white tin, the metal (against the real difference in Mehl et al., arXiv:2010.07168). So a metal's formation energy can be about 0.1 eV too high for each Sn atom, as our fit to measured intermetallics also finds, with a wide scatter. That changes its energy above the hull only where elemental Sn is a competing phase."], "caution": "Some of these results are doubtful; see the notes after them.", "structure": {"cell": {"a": 7.054}, "sites": [["Zn", "4a", 0, 0, 0], ["In", "4c", 0.25, 0.25, 0.25], ["Ga", "4b", 0.5, 0.5, 0.5], ["Sn", "4d", 0.75, 0.75, 0.75]], "relaxed_in": "r²SCAN", "before_relaxation": {"source": "a calculated one from the Alexandria database", "space_group": "F-43m", "cell": {"a": 7.146}, "sites": [["Zn", "4a", 0, 0, 0], ["In", "4c", 0.25, 0.25, 0.25], ["Ga", "4b", 0.5, 0.5, 0.5], ["Sn", "4d", 0.75, 0.75, 0.75]]}}, "values": {"formation_energy_eV_per_atom": 0.201, "energy_above_hull_meV_per_atom": 205, "cohesive_energy_eV_per_atom": 2.29, "band_gap_eV": 0.0, "states_at_fermi_level_per_eV_per_atom": 0.42, "unenhanced_sommerfeld_coefficient_mJ_per_K2_per_mol_of_atoms": 0.99, "density_g_per_cm3": 6.98, "volume_Å3_per_atom": 21.94, "magnetic_order": "none", "formation_energy_with_spin_orbit_eV_per_atom": 0.203, "band_gap_with_spin_orbit_eV": 0.0, "states_at_fermi_level_with_spin_orbit_per_eV_per_atom": 0.42, "dimensions_of_bonding": 3, "is_polar": false, "nearest_neighbours_Å": {"In–Ga": 3.05, "Zn–In": 3.05, "Zn–Sn": 3.05}, "neighbours": {"Zn": "4 In at 3.05 Å and 4 Sn at 3.05 Å", "In": "4 Zn at 3.05 Å, 4 Ga at 3.05 Å and 6 Sn at 3.53 Å", "Ga": "4 In at 3.05 Å and 4 Sn at 3.05 Å", "Sn": "4 Zn at 3.05 Å, 4 Ga at 3.05 Å and 6 In at 3.53 Å"}, "shortest_distances_of_other_pairs_Å": {"Zn–Ga": 3.53}, "lowest_mixture_of_other_formulas": [{"formula": "ZnIn2", "space_group": "Fm-3m", "share_of_atoms": 0.375, "formation_energy_eV_per_atom": -0.011, "structure_is_from": "Alexandria"}, {"formula": "Ga", "share_of_atoms": 0.25}, {"formula": "Sn", "share_of_atoms": 0.25}, {"formula": "Zn", "share_of_atoms": 0.125}], "energy_above_that_mixture_meV_per_atom": 205}, "notes_on_the_results": {"notes": ["In a separate calculation of its elastic constants at 0 K, a strain lowered the structure's energy, so it came out mechanically unstable. These values are for it undistorted.", "The formation energy is relative to hcp Zn, tetragonal In, α-Ga and grey Sn.", "No moments survive from a start with parallel spins."]}, "run_times": {"relaxation_and_ground_state": ["The learned potential PET-MAD, first guess at the structure, which DFT may not use (4 atoms): 10 s on 4 vCPUs (AMD EPYC).", "r²SCAN single point, 3 runs (4 atoms): from 7 s (7×7×7 k-mesh, light settings) to 11 s (5×5×5 k-mesh, spin-polarised) on 4 vCPUs (Intel Xeon), summing to 28 s.", "r²SCAN relaxation, 2 runs (4 atoms, 4 steps): 9 s (432 k-points) and 28 s (14×14×14 k-mesh) on 4 vCPUs (Intel Xeon).", "r²SCAN single point with band energies (4 atoms, 8×8×8 k-mesh, bands at 96 k-points): 14 s on 4 vCPUs (Intel Xeon).", "r²SCAN single point with density of states (4 atoms, 12×12×12 k-mesh): 19 s on 4 vCPUs (Intel Xeon).", "r²SCAN+SOC single point with density of states (4 atoms, 12×12×12 k-mesh): 11 s on 16 vCPUs (Intel Xeon).", "Together these used 10 vCPU-minutes."]}}